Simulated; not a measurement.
{"formula": "CeSnOS2", "space_group": "P4/nmm", "property": "plasma frequency and Fermi velocity", "method": {"name": "r²SCAN", "program": "The DFT code and BoltzTraP2 26.3.1", "known_error": "In our tests on 28 metals, its plasma frequencies missed the measured ones by 13% in the median and were mostly too high, most of all in the magnets Fe and FeSn, at 1.7 and 2.6 times the measured."}, "notes": ["BoltzTraP2 interpolated the bands from 1196 irreducible k-points. The sums over the Fermi surface are at 300 K, without spin–orbit coupling, averaged over magnetic domains. The plasma frequency is Drude's, unscreened. All electrons are taken to have one mean free path λ, which isn't calculated. Correlations that make electrons heavier are left out.", "These are the figures of the magnetic order that is given, and can change much with that order.", "Where Ce's 4f states lie at the Fermi level, their correlation can make the real velocity and plasma frequency far lower.", "The remaining notes are on the crystal's structure and ground state.", "r²SCAN leaves the 4f electron of trivalent Ce at the Fermi level, which can make an insulator a metal. A partly filled 4f shell has several states in r²SCAN, and a calculation can end in one that is up to 0.1 eV per atom above the lowest.", "r²SCAN can give a metal moments that are too large, or that the real one lacks, and can choose the wrong order."], "caution": "The crystal's structure or ground state is in some doubt; see the notes after the results.", "values": {"plasma_frequency_eV": 3.1, "rms_fermi_velocity_1e5_m_per_s": 2.69, "resistivity_times_mean_free_path_1e-16_ohm_m2": 24.1, "lowest_plasma_frequency_eV": 0.49, "highest_plasma_frequency_eV": 3.78, "resistivity_times_mean_free_path_along_best_axis_1e-16_ohm_m2": 16.7, "resistivity_times_mean_free_path_along_worst_axis_1e-16_ohm_m2": 226, "spin_polarisation_of_current_percent": -54}, "structure": {"origin_choice": 2, "cell": {"a": 3.895, "c": 13.598}, "sites": [["Ce", "2c", 0.25, 0.25, 0.0945], ["Sn", "2c", 0.25, 0.25, 0.623], ["O", "2a", 0.75, 0.25, 0], ["S", "2c", 0.25, 0.25, 0.3894], ["S", "2c", 0.25, 0.25, 0.8101]], "relaxed_in": "r²SCAN", "starting_structure": "a calculated one, made by putting other elements into a structure from the Materials Project or the Crystallography Open Database and relaxing it with the learned potential PET-OMat"}, "ground_state": {"method": "r²SCAN", "program": "dft", "energy_above_hull_meV_per_atom": 10, "magnetic_order": "ferromagnetic", "kind_of_order_is_decided_in_this_method": false}, "notes_on_the_results": {"notes": ["The plasma frequency is 3.78 eV in the ab plane and 0.49 along c, with a root mean square of 3.10.", "The resistivity times λ is 16.7 × 10⁻¹⁶ Ω m² in the ab plane and 226 along c, with a harmonic mean of 24.1.", "The mean plasma frequency is 1.49 eV for the majority spin and 2.72 eV for the minority spin, which add in squares. In these sums the two spins have 0.93 and 0.12 states per eV and atom, with root-mean-square velocities of 1.37 and 7.09 × 10⁵ m/s. With one relaxation time, the current's spin polarisation is 54%, in favour of the minority spin.", "The remaining notes are on the crystal's structure and ground state.", "The magnetic order is undecided, since the lowest states are too close to rank with confidence."]}, "run_times": {"this_property": ["r²SCAN single point with band energies, 8 runs (10 atoms, 462 k-points, spin-polarised): from 16 s (bands at 78 k-points) to 57 s (bands at 598 k-points) on 16 vCPUs, summing to 4.9 min.", "BoltzTraP2, band interpolation and Boltzmann transport, 4 runs (10 atoms, 8 bands): from 7 s (78 irreducible k-points) to 15 s (1,196 irreducible k-points) on 4 vCPUs (AMD EPYC), summing to 37 s.", "Together these used 81 vCPU-minutes."]}}